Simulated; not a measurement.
{"formula": "CoCr(BO3)2", "space_group": "R-3", "property": "a calculation that gave no result", "of": {"calculation": "the dielectric response"}, "method": {"name": "the dielectric response, for the crystal as relaxed in r²SCAN+U (U = 2.3 eV on Co and 1 eV on Cr)", "program": "dft"}, "notes": ["Perturbation theory here doesn't take r²SCAN+U with spin. So this calculation moves atoms for the vibrations and the Born charges, and takes the electronic permittivity from HSE06, or failing that from PBEsol. It also repeats the whole in PBEsol, for comparison.", "The remaining notes are on the crystal's structure and ground state.", "In our tests on oxides, the gap in r²SCAN with a U missed measured ones by 0.5 eV on average, and was about as often too wide as too narrow.", "r²SCAN+U can choose the wrong magnetic order, or give one to a crystal that really has none."], "structure": {"cell": {"a": 4.525, "c": 14.041}, "sites": [["Co", "3a", 0, 0, 0], ["Cr", "3b", 0, 0, 0.5], ["B", "6c", 0, 0, 0.2535], ["O", "18f", 0.0059, 0.3067, 0.748]], "relaxed_in": "r²SCAN+U (U = 2.3 eV on Co and 1 eV on Cr)", "starting_structure": "a calculated one from the Open Quantum Materials Database"}, "ground_state": {"method": "r²SCAN+U", "program": "dft", "energy_above_hull_meV_per_atom": 30, "magnetic_order": "antiferromagnetic"}, "notes_on_the_results": {"notes": ["With an atom moved, the magnetic atoms' orbitals changed their filling, so the response couldn't be followed."]}, "run_times": {"this_calculation": ["r²SCAN+U single point with Berry-phase polarisation (20 atoms, 168 k-points, spin-polarised): 92 s on 16 vCPUs (Intel Xeon)."]}}